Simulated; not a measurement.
{"formula": "CsYCdTe3", "space_group": "Cmcm", "property": "relaxed structure and formation energy", "method": {"name": "r²SCAN+rVV10", "program": "dft"}, "notes": ["A learned potential took the relaxation's first steps, and DFT finished it. No distortion of lower symmetry was looked for, except any that an order of spins or orbitals brings, so the crystal may be unstable against one.", "The values with spin–orbit coupling rest on a further run, with no atom moved. All the others leave it out.", "The hull is built from a list of measured and predicted phases of these elements, in the same method. Most of those were relaxed by a learned potential and then loosely by DFT, which in a few left the potential's cell as it was.", "In our tests the cohesive energies of 22 transition metals missed by 0.4 eV per atom on average, and a compound carries its elements' errors in proportion.", "A label such as Te1 counts that element's sites, in the structure's order.", "The formation energy is relative to bcc Cs, hcp Y (ferromagnetic in r²SCAN+rVV10, unlike the real metal; the moments lower that metal by about 40 meV per Y atom), hcp Cd and trigonal Te.", "Our list of phases has no other structure of this formula, so none was compared.", "The gap in r²SCAN+rVV10 is typically 20 to 30% too narrow, by our tests.", "With spin–orbit coupling a gap in r²SCAN+rVV10 is usually too narrow, so it needn't be nearer the real one than the gap without."], "values": {"formation_energy_eV_per_atom": -1.308, "energy_above_hull_meV_per_atom": 0, "cohesive_energy_eV_per_atom": 3.64, "band_gap_eV": 1.86, "gap_is_direct": false, "least_direct_gap_eV": 1.91, "density_g_per_cm3": 5.37, "volume_Å3_per_atom": 36.94, "magnetic_order": "none", "formation_energy_with_spin_orbit_eV_per_atom": -1.301, "band_gap_with_spin_orbit_eV": 1.62, "least_direct_gap_with_spin_orbit_eV": 1.68, "dimensions_of_bonding": 3, "is_polar": false, "nearest_neighbours_Å": {"Cd–Te": 2.79, "Y–Te": 3.12, "Cs–Te": 3.81}, "neighbours": {"Cs": "8 Te (2 at 3.81, 4 at 3.92 and 2 at 4.05 Å)", "Y": "6 Te (4 at 3.12 and 2 at 3.14 Å) [YTe₆ octahedron, angles 86 to 94°]", "Cd": "4 Te (2 at 2.79 and 2 at 2.86 Å) [CdTe₄ tetrahedron, angles 104 to 120°]", "Te1": "2 Cd at 2.86 Å, 2 Y at 3.14 Å and 2 Cs at 3.81 Å", "Te2": "1 Cd at 2.79 Å, 2 Y at 3.12 Å and 3 Cs (2 at 3.92 and 1 at 4.05 Å)"}, "shortest_distances_of_other_pairs_Å": {"Y–Cd": 3.77}, "lowest_mixture_of_other_formulas": [{"formula": "CsYTe2", "space_group": "P6_3/mmc", "share_of_atoms": 0.667, "formation_energy_eV_per_atom": -1.673, "structure_is_by_analogy": true}, {"formula": "CdTe", "space_group": "F-43m", "share_of_atoms": 0.333, "formation_energy_eV_per_atom": -0.517, "structure_is_from": "the Materials Project"}], "energy_above_that_mixture_meV_per_atom": -20}, "structure": {"cell": {"a": 4.499, "b": 16.714, "c": 11.791}, "sites": [["Cs", "4c", 0, 0.2514, 0.25], ["Y", "4a", 0, 0, 0], ["Cd", "4c", 0, 0.5411, 0.25], ["Te", "4c", 0, 0.9358, 0.25], ["Te", "8f", 0, 0.3751, 0.5455]], "relaxed_in": "r²SCAN+rVV10", "before_relaxation": {"source": "a calculated one, made by putting other elements into a structure from the Materials Project or the Crystallography Open Database and relaxing it with the learned potential PET-OMat", "space_group": "Cmcm", "cell": {"a": 4.563, "b": 17.437, "c": 11.886}, "sites": [["Cs", "4c", 0, 0.2477, 0.25], ["Y", "4a", 0, 0, 0], ["Cd", "4c", 0, 0.5357, 0.25], ["Te", "4c", 0, 0.9343, 0.25], ["Te", "8f", 0, 0.3812, 0.5468]]}}, "notes_on_the_results": {"notes": ["Through its 6 Te, Y shares edges with 2 Y and 4 Cd, and corners with 2 Y (Y–Te–Y 140°). Through its 4 Te, Cd shares edges with 4 Y, and corners with 2 Cd (Cd–Te–Cd 104°). That count leaves out Cs.", "The relaxed crystal is itself among the listed phases, one built by analogy with a form of CsDyCdTe₃.", "No moments survive from a start with parallel spins.", "The band gap is indirect, from Γ to the zone-boundary point k = (0, 1, 0). The least direct gap lies at Γ. Here k is in the reciprocal axes of the conventional cell."], "on_the_method": {"known_error": "On compounds with a large volume per atom in our tests, it missed measured formation enthalpies by 0.06 eV per atom and volumes by 1.7% on average. Its competing phases and elements may have used any of our builds. Put on one zero, their energies agreed within 0.13 meV per atom in nine of ten, but about one magnetic run in fifty ended in another state."}}, "run_times": {"relaxation_and_ground_state": ["r²SCAN+rVV10 single point, 2 runs (12 atoms): 14 s (20 k-points) and 24 s (24 k-points, spin-polarised) on 4 vCPUs (Intel Xeon).", "r²SCAN+rVV10 relaxation, 2 runs (12 atoms): 8 s (120 k-points, 2 steps) and 11 s (24 k-points, 7 steps) on 16 vCPUs (AMD EPYC).", "r²SCAN+rVV10 single point with band energies (12 atoms, 24 k-points, bands at 48 k-points): 7 s on 16 vCPUs (AMD EPYC).", "r²SCAN+rVV10 single point with band energies (12 atoms, 24 k-points, bands at 8 k-points): 23 s on 4 vCPUs (Intel Xeon).", "r²SCAN+rVV10+SOC single point with band energies, 2 runs (12 atoms, 20 k-points): 9 s (bands at 7 k-points) and 13 s (with a search for the band edges over many further k-points) on 16 vCPUs (AMD EPYC).", "Together these used 17 vCPU-minutes."]}}